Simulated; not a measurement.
{"step": "(CH3)2NNH2* → CH3N(CH2)NH2* + H*", "covered_by": "CO*, 12 in the cell, or 10.7 a nm²", "face": "Mo(110)", "about": "Part of a network of reactions for the thermal atomic layer deposition of Mo on itself. The slab was cut from the crystal at rev-vdW-DF2's lattice (a = 3.149 Å), and is 6.7 Å thick, with its lowest 50% of atoms held. In rev-vdW-DF2's tests of this slab with Cl, CO and an adatom, a finer k-mesh than the energies' moved an energy of adsorption by up to 0.03 eV (1.5%), a wider cell (where the site was the same) by 0.02 eV (0.8%), and more held layers by 0.02 eV (0.9%), where the percentages are of those energies' mean size. ", "method": "Plane-wave PAW DFT in our DFT code. rev-vdW-DF2 made the structures and vibrations, from starts that learned potentials proposed, and r²SCAN+rVV10, optB88-vdW and RPBE are single points on those structures. optB88-vdW is close kin to rev-vdW-DF2, so their agreement shows little. RPBE has no dispersion, so it binds large fragments too weakly, to the slab and to each other. A star marks what is adsorbed. Energies are electronic, with no zero-point energy unless they say so. PET-MAD ran with D3 dispersion. The slab is Mo64, with its lowest 32 atoms held, in a cell of 1.12 nm² by 25 Å, with a dipole correction. Its k-mesh is 2×2 shifted for structures and 3×3 for energies, which are extrapolated from a Gaussian smearing of 0.2 eV. Each energy had a search for lower electronic states. rev-vdW-DF2's also tested for a magnet, and the other methods have spin only where it found one. In a bond or a structure the slab's atoms are marked (s) and the layer's (l), and z is from the slab's highest atom under the layer alone. Atoms count as bonded within 1.22 times the sum of their covalent radii plus 0.1 Å, and hollows of different stacking aren't told apart. Wavenumbers are with the slab held still, so by the reduced mass the stretch of a bond to one of its atoms is too low, by up to about half where that atom is much the lighter. The layer is held still too, so the stretch of a heavy atom's bond to one of its light atoms can be several times too low. The layer's copies are spectators, and whatever the equation names is added to them. Every structure has that same count, which stay whole on the slab but are arranged anew, and its energy is taken against the layer alone, as its own search arranged it, which needn't be the lowest way. What is added can squeeze the spectators into the rest of a small cell, which can cost more than on a wide face at this coverage. Only a metal atom that is added, bare or in a complex, may bond to spectators, and not if one of its ligands is their like. Any other bond to one counts as another species, and so as another step. Whether such a layer would form, or last at a process's temperature, isn't tested here. Each reactant and product is at its lowest found, in a cell of its own with the whole layer.", "the_layer_alone_in_rev-vdW-DF2": {"copies_by_their_bonds": {"C to 1 Mo": 8, "C to 3 Mo": 4}}, "search": "The learned potential PET-MAD began 18 scans and 40 guesses with the bonds half made, tried tops in 112 further arrangements of the spectators, and refined the lowest. DFT tried 2 of its lowest paths, and a lower one may exist. Moves between sites, of the spectators too, are taken to be faster than the step.", "known_errors": ["Against 15 barriers of small molecules on Ru, Rh, Ir and NiAl, derived from measurements (three are those of functionals that match molecular beams, one of them RPBE), the mean absolute error was 0.41 eV (46% of the mean size) in rev-vdW-DF2, 0.50 (55%) in r²SCAN+rVV10, 0.35 (39%) in optB88-vdW and 0.16 (18%) in RPBE. On average rev-vdW-DF2 put the 7 from the gas 0.56 eV (77%) too low, the 5 splittings on the surface 0.29 eV (31%) too low and the 3 recombinations 0.28 eV (22%) too high. In rev-vdW-DF2, 29 differences between them of over 0.2 eV (0.87 on average) were 58% off, and 86% had the right sign. So rev-vdW-DF2 missed our pass mark (0.2 eV and 25%, with differences under 50% off and 85% right in sign). RPBE met it. Trends between faces are barely tested. No measured case had a halogen, a precursor or a large ligand, or was on Mo or a silicide.", "That check is of clean faces. Among spectators only two values were checked, water's binding among O on Ru and CO's barrier to burning among O on Rh (with 0.44 of a layer, against the measured 0.5), and the mean absolute error was 0.18 eV (20% of the mean size) in rev-vdW-DF2, 0.33 (37%) in r²SCAN+rVV10, 0.18 (21%) in optB88-vdW and 0.27 (30%) in RPBE. These are too few for a pass.", "A lower arrangement may exist. A fragment that is no step's reactant has seldom had such a start.", "Of 161 random states and tops on covered faces, a search twice as long from another seed found one lower by over 0.1 eV for 29 (18%), by 1.12 eV at most, and only a higher one for 25. It found one for 1 of the 2 that had none.", "In 14 random cases with no spin in the narrower cells, VASP's r²SCAN+rVV10 gave the saddles' heights over their two ends within 0.008 eV of this program's on average (1.0% of their mean size), and 0.04 eV at worst."], "outcome": "The top is a saddle that was converged on DFT's forces, with a negative curvature along its mode. DFT relaxations from its two sides gave the structures before and after it. Those could stop at 0.05 eV/Å, so either may be a shelf and no true minimum.", "top_above_the_reactants_eV": {"covered": {"rev-vdW-DF2": 1.05, "r²SCAN+rVV10": 1.36, "optB88-vdW": 1.04, "RPBE": 0.65, "range": "0.71 eV, 69% of their mean size (0.32 eV without RPBE)"}, "clean": {"rev-vdW-DF2": 0.5, "r²SCAN+rVV10": 0.52, "optB88-vdW": 0.58, "RPBE": 0.63}}, "top_above_the_free_molecule_eV": {"covered": {"rev-vdW-DF2": -0.01, "r²SCAN+rVV10": -0.2, "optB88-vdW": 0.17, "RPBE": 2.28, "range": "2.48 eV, 373% of their mean size (0.37 eV without RPBE)", "signs": "differ"}, "clean": {"rev-vdW-DF2": -1.28, "r²SCAN+rVV10": -1.46, "optB88-vdW": -1.22, "RPBE": 0.02}}, "rise_of_the_top_from_the_clean_face_eV": {"rev-vdW-DF2": 1.28, "r²SCAN+rVV10": 1.26, "optB88-vdW": 1.39, "RPBE": 2.26, "range": "1.00 eV, 65% of their mean size (0.13 eV without RPBE)", "signs": "agree"}, "rates": {"about": "By transition-state theory, at kT/h over the highest in free energy of the top and the two sides, with no tunnelling, diffusion or count of equivalent paths. Where two fragments meet, a constant is per site, and is to be multiplied by both coverages. The adsorbate's atoms vibrate harmonically on a rigid slab, with imaginary modes and those under 50 cm⁻¹ raised to that, which understates the entropy of what is loosely bound. They leave out the layer's own vibrations and the entropy of its arrangements. The products apart have no energy here, so no rise to them is counted.", "°C": [200, 300, 400], "forward": {"rev-vdW-DF2_zero_point_change_to_the_top_eV": -0.23, "rev-vdW-DF2_prefactor_over_the_top_at_300_°C_per_s": "1.9e+13", "log10_rate_constant_per_s": {"rev-vdW-DF2": [4.5, 6.1, 7.2], "r²SCAN+rVV10": [1.2, 3.3, 4.9], "optB88-vdW": [4.5, 6.1, 7.3], "RPBE": [8.7, 9.6, 10.2], "range": [7.5, 6.3, 5.3], "range_without_RPBE": [3.3, 2.8, 2.4]}}, "from_the_gas": {"about": "Of an ideal gas that is trapped at every collision, and then either leaves or takes this step, on 15 sites a nm². It assumes a free way to where the path begins, which may be a ready hole in the layer, so the real chance may be orders of magnitude lower.", "collisions_per_site_and_s_at_10_Pa": [10000.0, 9500.0, 8700.0], "log10_chance_per_collision_if_the_way_in_is_free": {"rev-vdW-DF2": [-4.4, -4.5, -4.6], "r²SCAN+rVV10": [-2.4, -2.8, -3.1], "optB88-vdW": [-6.3, -6.1, -5.9], "RPBE": [-28.8, -24.6, -21.7], "range": [26.4, 21.8, 18.6], "range_without_RPBE": [3.9, 3.3, 2.8]}}}, "in_rev-vdW-DF2": {"apart": {"(CH3)2NNH2*": "N to 1 Mo (×2)", "H*": "H to 3 Mo"}, "along_the_path": {"before": {"eV_against_the_top_on_the_structures_mesh": -0.35, "parting_C6–H7_Å": 1.14, "bonded": "C to 1 Mo; H to 1 Mo; N to 1 Mo"}, "top": {"eV_against_the_top_on_the_structures_mesh": 0.0, "parting_C6–H7_Å": 1.6, "bonded": "C to 1 Mo; H to 2 Mo; H to 1 Mo; N to 1 Mo"}, "after": {"eV_against_the_top_on_the_structures_mesh": -0.63, "parting_C6–H7_Å": 2.31, "bonded": "C to 1 Mo; H to 3 Mo (×2); N to 1 Mo"}}, "at_the_top": {"bonds_to_the_slab_Å": {"C6–Mo(s)": [2.28], "H7–Mo(s)": [1.84, 2.04], "H9–Mo(s)": [1.96], "N10–Mo(s)": [2.34]}, "own_bonds_Å": {"C1–N5": 1.46, "N5–C6": 1.34, "C6–H9": 1.19, "N5–N10": 1.43}, "bader_charge_e": 0.19, "bader_charges_e": {"C1": 0.33, "N5": -0.77, "C6": 0.34, "N10": -0.73}, "work_function_eV": {"the_layer_alone": 6.63, "with_it": 5.56}, "wavenumbers_cm-1": "685i 92 130 160 215 236 257 275 342 488 520 594 646 775 845 1030 1073 1096 1151 1188 1273 1305 1342 1403 1421 1438 1483 1536 1591 1991 2940 3015 3057 3069 3163 3212", "to_the_nearest_spectators_Å": ["H11–O(l) 1.93", "H7–C(l) 2.08", "H12–O(l) 2.26"], "structure_Å": "C1 0.00 0.00 4.38; H2 0.46 0.98 4.55; H3 -1.03 0.01 4.75; H4 0.58 -0.78 4.90; N5 -0.02 -0.28 2.95; C6 -1.09 -0.70 2.26; H7 -1.82 0.40 1.36; H8 -1.96 -0.85 2.91; H9 -0.88 -1.69 1.63; N10 1.25 -0.23 2.29; H11 1.61 0.72 2.49; H12 1.88 -0.89 2.79; Mo(s) -1.32 -0.72 -0.01; Mo(s) -2.20 1.87 -0.01; Mo(s) 1.41 -0.70 0.01; O(l) 1.57 2.65 2.64; C(l) -1.47 2.40 1.79; O(l) 0.91 -2.94 2.79"}}, "notes": ["Past the top further bonds part, to give CH3N(CH)NH2* + 2 H*, so the path doesn't end at the equation's products.", "In RPBE the reactant lies above the free molecule at this structure, so barriers and rates from that state mean little there."], "doubts": ["The barrier to getting through the layer from the gas has no estimate here, and may be what limits this step."], "run_times": ["a search for a fragment's layers with the learned potential PET-MAD (104 atoms): 2,762 s on 16 vCPUs (AMD EPYC).", "anneals by molecular dynamics, and relaxations with a learned potential, and not DFT (88 atoms): 91 s on one shared H100.", "relaxations with a learned potential, and not DFT (88 atoms): 1 s on one shared H100.", "rev-vdW-DF2 relaxation of a slab in our DFT code, 4 runs (88 atoms): 81 to 189 s each on 16 vCPUs (AMD EPYC).", "rev-vdW-DF2 single point on a slab in our DFT code, with a search for lower electronic states, 4 runs (88 to 100 atoms): 43 to 671 s each on 16 vCPUs (AMD EPYC, Intel Xeon).", "a search for a fragment's poses with the learned potential PET-MAD (76 atoms): 251 s on 16 vCPUs (AMD EPYC).", "a search for a step's saddles with the learned potential PET-MAD, 2 runs (76 to 100 atoms): 519 to 1,998 s each on 16 vCPUs (AMD EPYC).", "a search for a fragment's poses among spectators with the learned potential PET-MAD (100 atoms): 800 s on 16 vCPUs (Intel Xeon).", "rev-vdW-DF2 search for a saddle and its ends in our DFT code, with the learned potential PET-MAD choosing the steps (100 atoms): 2,760 s on 16 vCPUs (Intel Xeon).", "r²SCAN+rVV10 single point on a slab in our DFT code, with a search for lower electronic states, 2 runs (88 to 100 atoms): 193 to 214 s each on 16 vCPUs (AMD EPYC).", "optB88-vdW single point on a slab in our DFT code, with a search for lower electronic states, 2 runs (88 to 100 atoms): 65 to 213 s each on 16 vCPUs (AMD EPYC, Intel Xeon).", "RPBE single point on a slab in our DFT code, with a search for lower electronic states, 2 runs (88 to 100 atoms): 53 to 57 s each on 16 vCPUs (AMD EPYC).", "rev-vdW-DF2 force constants of an adsorbate by finite differences in our DFT code, 2 runs (100 atoms): 759 to 838 s each on 16 vCPUs (AMD EPYC)."]}